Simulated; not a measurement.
{"formula": "Rb2MoO4", "space_group": "C2/m", "property": "refractive index and optical absorption", "method": {"name": "r²SCAN by independent particles, moved to HSE06's gap, without excitons, local fields, phonons or spin–orbit coupling", "program": "dft", "known_error": "In our tests on 54 crystals with direct gaps over 1.2 eV, it missed the refractive index measured below the gap by 3% on average, while Abbe numbers were about a quarter too high, and absorption near the edge was often only half the measured."}, "notes": ["The onsets share the error of HSE06's gap. In our tests on 35 oxides of early transition metals to which it gave over 4 eV, HSE06's gap was always wider than the measured one, mostly an edge of absorption, by 1.0 eV on average.", "Coordinates of k are in the reciprocal axes of the conventional cell.", "The remaining notes are on the crystal's structure and ground state.", "In a wide-gap oxide of Ti, V, Nb, Ta, Mo or W, the gap in r²SCAN is typically 0 to 15% below the measured edge of absorption, by our tests."], "structure": {"cell": {"a": 12.849, "b": 6.233, "c": 7.853, "beta": 115.66}, "sites": [["Rb", "4i", 0.012, 0, 0.2381], ["Rb", "4i", 0.3441, 0, 0.2547], ["Mo", "4i", 0.3258, 0, 0.7783], ["O", "4i", 0.1754, 0, 0.6282], ["O", "4i", 0.4093, 0, 0.6483], ["O", "8j", 0.1421, 0.2682, 0.078]], "relaxed_in": "r²SCAN", "starting_structure": "a measured one from the Crystallography Open Database"}, "values": {"refractive_index_at_long_wavelengths": 1.74, "electronic_permittivity": 3.02, "refractive_index_at_589_nm": 1.77, "refractive_index_at_589_nm_by_polarisation": {"at 37° from c": 1.76, "along b": 1.77, "at 11° from a": 1.77}, "birefringence_at_long_wavelengths": 0.018, "birefringence_at_589_nm": 0.019, "abbe_number": 36, "onset_of_direct_absorption_at_1_per_μm_eV": 6.1, "onset_above_band_gap_eV": 0.14, "onset_of_direct_absorption_at_10_per_μm_eV": 6.18, "direct_absorption_at_589_nm_per_μm": 0, "efficiency_of_an_ideal_solar_cell_0.5_μm_thick_by_direct_absorption_percent": 0.0}, "ground_state": {"method": "r²SCAN", "program": "dft", "energy_above_hull_meV_per_atom": 0, "magnetic_order": "none"}, "notes_on_the_results": {"notes": ["Every transition is moved up by 1.08 eV, which makes the least direct gap 6.10 eV, as in HSE06. The band gap in HSE06 is 5.97 eV, and without phonons nothing is absorbed between the two.", "The transition across r²SCAN's least direct gap, at the zone-boundary point k = (0, 0, 0.5), is weak: its Kane energy 2|p|²/m is 0.43 eV, as a mean over polarisations. The first transition at that point whose mean Kane energy is 1 eV or more lies 0.31 eV higher. But absorption is strong just above that gap, so the transition across the least direct gap doesn't describe the edge.", "The polarisations' onsets lie close together: their spread, from where one reaches 1 per μm to where all do, is 0.05 eV.", "Up to 13 eV, the mean ε₂, smoothed, has peaks of 6.4 at 6.5 eV, 3.1 at 8.4 eV, 5.5 at 9.3 eV and 3.6 at 10.8 eV."]}, "run_times": {"this_property": ["HSE06 single point with band energies (14 atoms, 3×3×3 k-mesh, bands at 6 k-points): 13 s on 16 vCPUs (AMD EPYC).", "r²SCAN single point with independent-particle optics, 2 runs (14 atoms, 60 k-points): 16 s (1 k-point for the optics, 43 empty bands) and 3.0 min (65 empty bands) on 4 vCPUs (AMD EPYC).", "Together these used 16 vCPU-minutes."]}}